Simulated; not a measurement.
{"formula": "In4GeSe4", "space_group": "Pa-3", "property": "spin–orbit splittings at the band edges", "method": {"name": "r²SCAN with spin–orbit coupling", "program": "dft", "known_error": "In our tests on 11 semiconductors with no atom heavier than tellurium, r²SCAN's split-off energies were typically 5% under the measured ones (in Carrier and Wei, arXiv:cond-mat/0403409), while its gaps are usually too narrow, and its spin splittings have had only one test against measurement (Sakano et al., arXiv:1205.3005)."}, "notes": ["The bands, and so the gap, were made self-consistent with spin–orbit coupling, with no atom moved.", "The crystal has an inversion, which with time reversal keeps every level twofold, so no band's spins are split.", "The remaining notes are on the crystal's structure and ground state.", "The gap in r²SCAN+rVV10 is typically 20 to 30% too narrow, by our tests."], "caution": "Some of these results are doubtful; see the notes after them.", "structure": {"cell": {"a": 12.564}, "sites": [["In", "8c", 0.2207, 0.2207, 0.2207], ["In", "24d", 0.0403, 0.5604, 0.7216], ["Ge", "8c", 0.0997, 0.0997, 0.0997], ["Se", "8c", 0.4252, 0.4252, 0.4252], ["Se", "24d", 0.073, 0.7389, 0.1692]], "relaxed_in": "r²SCAN+rVV10", "starting_structure": "a calculated one from the Materials Project"}, "values": {"r²SCAN_gap_without_the_coupling_eV": 1.19, "r²SCAN_gap_with_the_coupling_eV": 1.08, "valence_top_at": "Γ", "conduction_bottom_at": "Γ", "valence_spin_splitting_meV": 0, "valence_spin_splitting_coefficient_α_eV_Å": 0, "conduction_spin_splitting_meV": 0, "conduction_spin_splitting_coefficient_α_eV_Å": 0}, "ground_state": {"method": "r²SCAN+rVV10", "program": "dft", "energy_above_hull_meV_per_atom": 6, "magnetic_order": "none"}, "notes_on_the_results": {"notes": ["Without the coupling, the valence edge at Γ is a threefold level. With it, the second pair of levels there lies under 1 meV lower than the first, and the third 300 meV lower. The closest fit to one threefold level has a split-off energy of 300 meV. That doesn't count as a value, since without the coupling another level lies 342 meV lower, and the coupling here may be strong enough to mingle the two.", "Without the coupling, the conduction edge isn't a threefold level that lies clear of the other bands, so it gets no split-off energy."]}, "run_times": {"this_property": ["r²SCAN single point, 2 runs (72 atoms): 13 s (2×2×2 k-mesh) and 15 s (3×3×3 k-mesh) on 16 vCPUs (AMD EPYC).", "r²SCAN single point with band energies, 2 runs (72 atoms, 2×2×2 k-mesh): 16 s (bands at 2 k-points) and 54 s (bands at 6 k-points) on 16 vCPUs.", "r²SCAN+SOC single point with band energies (72 atoms, 2×2×2 k-mesh, with a search for the band edges over many further k-points): 2.1 min on 16 vCPUs (AMD EPYC).", "Together these used 59 vCPU-minutes."]}}